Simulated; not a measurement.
{"formula": "Hf4SnGeN2", "space_group": "P-6m2", "property": "Bader charges", "method": {"name": "r²SCAN, with Bader's analysis of the density", "program": "our DFT code", "known_error": "In our tests on over 100 crystals, our DFT code's and VASP's mean charges of an element differed by 0.01 e in the median, and by about 0.3 e at most, in perchlorates, where our DFT code's match a calculation with all the electrons."}, "notes": ["Sites are numbered by element in the order of the structure's list, and are given only where an element's atoms differ by 0.05 e or more.", "A Bader charge is not an oxidation state: in a salt it's usually smaller, and in an alloy it also counts how the atoms share the space.", "Our own script averages the atoms' charges, and gives any maximum of the density on a bond between two like atoms of a non-metal or metalloid to those atoms.", "Electrons between the atoms, as in an electride, count as an atom's unless the density has a maximum there.", "The values leave out spin–orbit coupling."], "structure": {"cell": {"a": 3.249, "c": 13.904}, "sites": [["Hf", "2g", 0, 0, 0.3498], ["Hf", "2h", "1/3", "2/3", 0.1704], ["Sn", "1a", 0, 0, 0], ["Ge", "1d", "1/3", "2/3", 0.5], ["N", "2i", "2/3", "1/3", 0.261]], "relaxed_in": "r²SCAN", "starting_structure": "a calculated one from the Open Quantum Materials Database"}, "values": {"mean_charges_e": {"Hf": 1.56, "Sn": -1.0, "Ge": -1.24, "N": -2.01}, "charges_of_unlike_sites_e": {"Hf1": 1.64, "Hf2": 1.49}, "mean_basin_volumes_Å3": {"Hf": 13.7, "Sn": 25.8, "Ge": 22.3, "N": 12.1}}, "ground_state": {"method": "r²SCAN", "program": "our DFT code", "energy_above_hull_meV_per_atom": 127, "magnetic_order": "none"}, "run_times": {"this_property": ["Our DFT code, r²SCAN single point with Bader charges (8 atoms, 900 k-points): 37 s on 4 vCPUs (AMD EPYC)."]}}